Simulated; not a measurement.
{"molecule": "ReO3Br", "what": "The cross section and rate for the ionisation of bromotrioxorhenium by electrons, with its polarisability, in the gas", "formula": "BrO3Re", "about": "Each species is calculated as one molecule in vacuum, in its lowest form found. Molecules are chosen to fill series, and some have never been made.", "series": ["The ions of ReO3X, in the gas", "The ions of ReOₙBr, in the gas"], "method": {"structure": "The lowest form found of the neutral, a singlet, from starts that the learned potential OrbMol-v2 proposed. It was relaxed in ωB97X-D3(BJ), in PySCF.", "cross_section": "The binary-encounter-Bethe (BEB) model of Kim and Rudd (Phys. Rev. A 50, 3954), a formula with no fitted constant, on the binding and kinetic energies of Hartree–Fock orbitals from PySCF 2.15.1. Those are in def2-TZVP. The level with the largest share (94%) of the orbital that ωB97X-D3(BJ)'s ion lacks is moved to ωB97M-V's vertical ionisation energy, as is any that lies above that, and the others keep Hartree–Fock's energies, which are often too deep. The rates depend strongly on those levels, so they're rougher than the peak. It's the total over all the ions that a collision gives, but leaves out excitation followed by autoionisation. Orbitals of like energies are listed together. Atoms beyond Ne have that basis uncontracted, and SBKJC core potentials, after Huo and Kim (Chem. Phys. Lett. 319, 576). Ionisation from those cores is left out.", "on_G₀W₀'s_levels": "The same sum, on ωB97X-D3(BJ)'s orbitals in that basis, with their binding energies from PySCF's G₀W₀ (density-fitted, by analytic continuation), and with no level moved. Each estimates a band of the photoelectron spectrum, without spin–orbit coupling, though beyond about 20 eV a real band often breaks up into satellites. Levels that DFT puts deeper than 40 eV only keep DFT's energies, and are marked so. A level's make-up is Löwdin's, in the free atoms' orbitals.", "dipole_and_polarisability": "ωB97M-V without its VV10 term, in PySCF, with all electrons in x2c-TZVPPall and diffuse functions. The polarisability is the electronic part alone, from the dipole in small static fields."}, "checks_against_measurements": ["On 1 measured peak cross section of a transition metal's compound, BEB on Hartree–Fock's levels is off by 0.30 Å² (2.0%), but that is too few to judge. BEB on G₀W₀'s levels is off by 9.7%.", "The rates, and the cross sections away from the peak, aren't checked.", "On 23 measured first photoelectron bands of transition metals' compounds (mostly closed shells), G₀W₀ is off by a mean of 0.25 eV (2.6%) and at most 0.7 eV, which passes the limit of 5% that was set beforehand. Their deeper levels aren't checked.", "On 16 measured polarisabilities (of hydrides, halides, three metallocenes and OsO4), ωB97M-V is off by a mean of 0.31 Å³ (3.6%), which passes the limit of 6% that was set beforehand, as do its trends. It had no case like this one, so this counts as unchecked."], "doubts": ["Some of these results are doubtful; see the notes after them."], "vertical_ionisation_energy_eV": {"ωB97M-V": 11.94, "PBE0-D3(BJ)": 11.76, "r²SCAN-D4": 11.59, "B2GP-PLYP-D3(BJ)": 12.15, "CCSD(T)": 12.08}, "Hartree–Fock_orbitals_[binding_eV,kinetic_eV,electrons]": [[12.8, 26.5, 4, "moved to the ionisation energy"], [14.3, 64.3, 2], [14.4, 45.8, 2], [14.6, 57.1, 4], [15.8, 39.7, 2], [17.8, 54.5, 6], [18.9, 57.2, 4], [29.6, 14.5, 2], [35.7, 82.7, 4], [36.4, 79.0, 2], [64.5, 53.3, 6], [107.2, 39.9, 2], [561.9, 794.7, 6]], "BEB_cross_section_Å²": {"12 eV": 0.0102, "15 eV": 0.67, "20 eV": 2.64, "30 eV": 6.05, "50 eV": 9.23, "70 eV": 10.2, "100 eV": 10.4, "200 eV": 8.8, "500 eV": 5.45, "1000 eV": 3.38}, "its_peak": {"eV": 90, "Å²": 10.4}, "BEB_rate_coefficient_for_Maxwellian_electrons_m³_per_s": {"kT = 2 eV": {"value": 9.6e-17, "with_the_methods'_highest_and_lowest_ionisation_energies": [8.8e-17, 1.1e-16]}, "kT = 3 eV": {"value": 1.1e-15, "with_the_methods'_highest_and_lowest_ionisation_energies": [1e-15, 1.2e-15]}, "kT = 5 eV": {"value": 9.3e-15, "with_the_methods'_highest_and_lowest_ionisation_energies": [8.9e-15, 9.9e-15]}, "kT = 10 eV": {"value": 5.8e-14, "with_the_methods'_highest_and_lowest_ionisation_energies": [5.7e-14, 6e-14]}}, "on_G₀W₀'s_levels": {"G₀W₀_levels_[binding_eV,kinetic_eV,electrons,make-up]": [[12.0, 31.6, 4, "74% Br 4p, 26% O 2p"], [12.3, 66.8, 2, "99% O 2p"], [12.8, 56.9, 4, "81% O 2p"], [13.1, 53.5, 2, "75% O 2p, 21% Br 4p"], [14.3, 40.9, 2, "44% Br 4p, 40% O 2p"], [15.6, 53.8, 6, "49% O 2p, 38% Re 5d"], [16.2, 55.2, 4, "56% O 2p, 38% Re 5d"], [25.6, 14.9, 2, "91% Br 4s"], [29.8, 82.6, 6, "81% O 2s"], [57.5, 53.3, 6, "96% Re 5p", "DFT's"], [95.5, 40.4, 2, "96% Re 5s", "DFT's"], [524.9, 793.9, 6, "100% O 1s", "DFT's"]], "BEB_cross_section_Å²": {"12 eV": 0.0013, "15 eV": 1.01, "20 eV": 3.65, "30 eV": 7.49, "50 eV": 11.0, "70 eV": 12.1, "100 eV": 12.1, "200 eV": 10.2, "500 eV": 6.24, "1000 eV": 3.85}, "its_peak": {"eV": 86, "Å²": 12.2}, "BEB_rate_coefficient_for_Maxwellian_electrons_m³_per_s": {"kT = 2 eV": 1.3e-16, "kT = 3 eV": 1.5e-15, "kT = 5 eV": 1.2e-14, "kT = 10 eV": 7.3e-14}, "agreement": "Its first level, at 11.99 eV, is within 1% of ωB97M-V's vertical ionisation energy without its spin–orbit shift. Its peak is 17% above that on Hartree–Fock's levels, and its rate at kT = 3 eV is 38% above theirs."}, "in_ωB97M-V": {"dipole_moment_D": 2.0, "mean_polarisability_Å³": 9.84}, "atoms_in_ωB97X-D3(BJ)_Å": "Re 0.000 0.000 0.000; O 0.460 -1.619 0.097; O 0.104 0.531 -1.597; O 1.000 0.939 0.980; Br -2.241 0.216 0.747", "notes_on_the_results": {"doubts": ["In the reference determinant of B2GP-PLYP-D3(BJ), ReO3Br⁺ at the neutral's structure is a mixture of spins (⟨S²⟩ is 0.97, against 0.75 for a pure doublet), which makes B2GP-PLYP-D3(BJ) less sure."]}, "run_times": ["ωB97X-D3(BJ) relaxations of a neutral species, with its vibrations, and its single points in four functionals and with spin–orbit coupling, and its ions at that structure, its Hartree–Fock orbitals and its dipole in small fields, in PySCF (5 atoms): 523 s on 8 vCPUs (AMD EPYC).", "ωB97X-D3(BJ) single points of a neutral and its cation, with the neutral's Hartree–Fock orbitals and G0W0 levels, in PySCF (5 atoms): 69 s on 4 vCPUs (AMD EPYC)."]}